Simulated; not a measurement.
{"formula": "Li2(OH)I", "space_group": "Pnma", "property": "point defect", "of": {"defect": "interstitial Li"}, "method": {"name": "r²SCAN supercell at one k-point, searched from several starting structures in PBEsol, corrected for its size, and set against HSE06's band edges", "program": "VASP 6.6.1, with our DFT code for the band edges and the permittivity, and pydefect 0.10.1 for the correction"}, "notes": ["Charges from +1 to −1 were calculated, in a supercell of 80 atoms whose images lie 12.3 Å apart. There, at one mean-value k-point, away from Γ, VASP relaxed seven defect structures with PBEsol, and then, with r²SCAN, the best at each charge that the defect held. A relaxation stops, often at its first step in the second functional, once it is predicted to gain under 4 meV more in the first or 8 meV in the second, and that gain is counted. One that runs out of steps may have up to 50 meV left. The size correction (after Kumagai and Oba) uses a static permittivity of 4.3 to 5.0 by axis.", "Only its likeliest places were calculated, so a lower one may have been missed. Only the nearest neighbours are listed, so longer bonds may be left out. HSE06 often makes so wide a gap too narrow, by a few tenths of an eV or, in the widest, by over 2 eV, so levels may lie further from one edge or both than is given, and one just inside the true gap may be missed. The edges' error also passes into the formation energies of charged states, and of those with a shallow or localised carrier.", "The remaining notes are on the crystal's structure and ground state.", "The gap in r²SCAN is typically 20 to 30% too narrow, by our tests.", "With spin–orbit coupling a gap in r²SCAN is usually too narrow, so it needn't be nearer the real one than the gap without."], "caution": "Some of these results are doubtful; see the notes after them.", "values": {"host_band_gap_eV": 5.45, "stable_charges": [1, 0], "further_charges_may_be_stable": true, "transition_levels": [{"charges": "+1/0", "above_valence_band_eV": null, "below_conduction_band_eV": null}], "formation_energy_with_fermi_level_at_valence_band_top_eV": {"+1": -1.88, "0": null, "-1": 8.68}, "formation_energy_with_fermi_level_in_mid_gap_eV": 0.84, "growth_for_these_energies": {"favours_the_defect": "most", "chemical_potentials_from_elements_at_0_K_eV": {"Li": -1.61}, "in_equilibrium_with": ["H₂ gas at 1000 K and 1 bar", "solid LiI from the Materials Project", "solid Li₂O from the Materials Project"]}, "opposite_growth": {"chemical_potentials_from_elements_at_0_K_eV": {"Li": -1.76}, "in_equilibrium_with": ["I₂ gas at 1000 K and 1 bar", "solid Li₄(OH)₃I (structure by analogy)"], "adds_to_formation_energy_eV": 0.15}, "unpaired_electrons": {"+1": 0, "0": 1}}, "structure": {"cell": {"a": 10.335, "b": 5.556, "c": 6.664}, "sites": [["Li", "8d", 0.1095, 0.0004, 0.061], ["O", "4c", 0.4804, 0.25, 0.4177], ["H", "4c", 0.4499, 0.25, 0.2804], ["I", "4c", 0.3258, 0.25, 0.9154]], "relaxed_in": "r²SCAN", "starting_structure": "a calculated one from the Materials Project"}, "ground_state": {"method": "r²SCAN", "program": "our DFT code", "energy_above_hull_meV_per_atom": 0, "magnetic_order": "none"}, "notes_on_the_results": {"notes": ["Aligned by the mean electrostatic potential, HSE06's valence-band top lies 0.39 eV below r²SCAN's, and its conduction-band bottom 0.08 eV above r²SCAN's, whose gap is 4.97 eV with the supercell's settings. These values leave out spin–orbit coupling, which narrows the ground state's gap by 0.24 eV. Unless it is said below, a deep level stays put while those edges move, so its depth changes by that edge's shift.", "It isn't known whether the defect can turn negative.", "At a charge of +1, it has 4 I at 2.83 to 2.93 Å, 3 H at 2.93 to 3.21 Å and 2 Li at 3.34 Å. At a charge of 0 the defect has the localised electron. 25% of its orbital is on one Li, with 33% in all on three I, up to 4.8 Å away. The Li's 4 bonds to I, of 2.83 to 2.93 Å, change by between −0.01 and +0.52 Å. The Li moves 0.33 Å relative to those neighbours.", "At a charge of −1 it or the atoms near it can rearrange, but the best such structure that was found misses being stable by 0.75 eV where it comes nearest: it has 2 H at 2.68 to 3.20 Å, 1 I at 2.92 Å, 4 Li at 3.04 to 3.16 Å and 1 O at 3.25 Å, and 2 I atoms have moved 0.7 to 0.8 Å away from it.", "From its element at 0 K, whatever else that would form, it costs 1.61 eV less.", "The following capture's numbers are only for information, and aren't settled, since the energy of one of its two charges isn't. At a charge of 0 the defect can capture a hole from the valence-band top, which frees 4.37 eV. The atoms then move, by 10.5 amu^½ Å in mass-weighted distance, and give 1.27 eV to phonons, so the emission peaks at 3.10 eV. Of that relaxation, 0.28 eV is the correction for the cell's size, mostly for the ions' polarisation beyond it. The motion and its forces are only those within the cell. By the forces that set off that motion, the phonons' mean energy is 43 meV, and so the Huang–Rhys factor is 29. That makes the band 0.55 eV wide at half its height in the cold, and 0.67 eV at 300 K. The two states' parabolas cross 1.9 eV up, which is the classical barrier to capture without light. Any error in HSE06's gap passes into these energies.", "At a charge of 0 the electron is loosely trapped. In our tests such ones came out up to 1.1 eV deeper than in HSE06, so that charge's energy and levels aren't settled.", "These numbers aren't settled, and are only for information. With the Fermi level at the valence-band top, the formation energy came out at 2.48 eV at a charge of 0. A localised carrier's energy is from an orbital of the distorted cell without it, and moves with its band edge from r²SCAN to HSE06. Counted from the valence-band top, the runs put the level (+1/0) at 4.37 eV.", "H₂, I₂ and O₂ are taken as no richer than at 1000 K and 1 bar, and all else is at 0 K. With the Fermi level less than 1.88 eV above the valence-band top its energy is below zero, so it would form until it had pushed the Fermi level back.", "The remaining notes are on the crystal's structure and ground state.", "The competing phase LiI in space group P6_3mc has its ions in tetrahedra, and isn't the usual form, which is rock salt."], "on_the_method": {"known_error": "This sort of defect wasn't checked systematically, but donors' levels deeper than 0.1 eV were 0.4 eV from measured ones on average, and anion vacancies' 0.6 eV; formation energies were 0.5 eV off for Schottky and Frenkel pairs, nearly all in halides, and a like calculation of neutral oxygen vacancies was 0.8 eV off."}}, "run_times": {"this_property": ["Our DFT code, r²SCAN single point (20 atoms, 24 k-points): 11 s on 4 vCPUs (AMD EPYC).", "Our DFT code, HSE06 single point with band energies (20 atoms, 18 k-points, bands at 2 k-points): 52 s on 16 vCPUs (AMD EPYC).", "Our DFT code, r²SCAN single point with band energies (20 atoms, 64 k-points, bands at 4 k-points): 17 s on 4 vCPUs (AMD EPYC).", "Our DFT code, r²SCAN DFPT Γ-point phonons, permittivity and Born charges with their ground state (20 atoms, 24 k-points, further k-points of its own for the field's response): 28 s on 16 vCPUs (AMD EPYC).", "pydefect, finite-size charge corrections, 12 runs: 2 to 4 s each on 4 vCPUs (Intel Xeon), summing to 31 s.", "Its runs, timed or not, include those on the perfect crystal, and any on an element, but not those behind its hull of competing phases."]}}